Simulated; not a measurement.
{"formula": "Ba3Sr2Pt2", "space_group": "C2/m", "property": "relaxed structure and formation energy", "method": {"name": "r²SCAN", "program": "our DFT code", "known_error": "On alloys and other crystals with few anions or none in our tests, it missed measured formation enthalpies by 0.05 eV per atom and volumes by 1.5% on average. Its competing phases and elements may have used any of our builds. Put on one zero, their energies agreed within 0.13 meV per atom in nine of ten, but about one magnetic run in fifty ended in another state."}, "notes": ["A learned potential took the relaxation's first steps, and DFT finished it. No distortion of lower symmetry was looked for, except any that an order of spins or orbitals brings, so the crystal may be unstable against one.", "In our tests the cohesive energies of 22 transition metals missed by 0.4 eV per atom on average, and a compound carries its elements' errors in proportion.", "The states at the Fermi level are averaged over about 0.1 eV.", "A label such as Ba1 counts that element's sites, in the structure's order.", "The formation energy is relative to bcc Ba, fcc Sr (ferromagnetic in r²SCAN, unlike the real metal; the moments lower that metal by about 8 meV per Sr atom) and fcc Pt."], "values": {"formation_energy_eV_per_atom": -0.584, "cohesive_energy_eV_per_atom": 3.59, "band_gap_eV": 0.0, "states_at_fermi_level_per_eV_per_atom": 0.44, "unenhanced_sommerfeld_coefficient_mJ_per_K2_per_mol_of_atoms": 1.04, "density_g_per_cm3": 5.92, "volume_Å3_per_atom": 39.16, "magnetic_order": "ferrimagnetic", "kind_of_order_is_decided_in_this_method": false, "net_moment_μB_per_formula_unit": 0.13, "formation_energy_with_spin_orbit_eV_per_atom": -0.55, "band_gap_with_spin_orbit_eV": 0.0, "states_at_fermi_level_with_spin_orbit_per_eV_per_atom": 0.46, "dimensions_of_bonding": 3, "is_polar": false, "nearest_neighbours_Å": {"Sr–Pt": 3.05, "Ba–Pt": 3.28}, "neighbours": {"Ba1": "4 Pt at 3.45 Å, 2 Ba at 3.72 Å and 4 Sr at 4.13 Å", "Ba2": "3 Pt (2 at 3.28 and 1 at 3.50 Å), 3 Ba (1 at 3.72 and 2 at 3.97 Å) and 3 Sr (2 at 4.12 and 1 at 4.22 Å)", "Sr": "3 Pt (2 at 3.05 and 1 at 3.47 Å, the nearest two 92° apart), 2 Sr at 3.78 Å and 6 Ba at 4.12 to 4.31 Å", "Pt": "3 Sr (2 at 3.05 and 1 at 3.47 Å) and 5 Ba (2 at 3.28, 2 at 3.45 and 1 at 3.50 Å)"}, "energy_above_hull_meV_per_atom": null}, "structure": {"cell": {"a": 14.465, "b": 4.402, "c": 9.193, "beta": 110.54}, "sites": [["Ba", "2a", 0, 0, 0], ["Ba", "4i", 0.1281, 0, 0.4288], ["Sr", "4i", 0.3185, 0, 0.1707], ["Pt", "4i", 0.3173, 0, 0.7926]], "relaxed_in": "r²SCAN", "before_relaxation": {"source": "a calculated one from the Alexandria database", "space_group": "C2/m", "cell": {"a": 14.45, "b": 4.434, "c": 9.284, "beta": 110.78}, "sites": [["Ba", "2a", 0, 0, 0], ["Ba", "4i", 0.1282, 0, 0.4312], ["Sr", "4i", 0.3198, 0, 0.171], ["Pt", "4i", 0.3168, 0, 0.7929]]}}, "notes_on_the_results": {"notes": ["The energy above the hull has no value, since the competing phases weren't searched for spins that no one atom holds, which could lower them too. Nor were the elements, so the formation energy may be too low. The crystal's state without spin lies at least 58 meV per atom above the hull, by our list of measured and predicted phases in the same method, and perhaps much more.", "The values with spin–orbit coupling rest on a further run, with no atom moved and the spins started along c. All the others leave it out. In our tests on six compounds, our DFT code and VASP differed by 0.01 eV per atom on average in the coupling's effect on the formation energy. The coupling's change in the states at the Fermi level is only rough, above all near a band's edge, since its tetrahedra aren't corrected for the bands' curvature.", "The magnetic order is undecided, since the lowest states are too close to rank with confidence. The spin density's absolute value adds up to 0.84 μB per formula unit, and the moments within atomic spheres, without their signs, to 0.07. Before it's relaxed, this state lies 1.6 meV per atom below the one without spin, and 1.6 on a finer k-mesh. DFT often gives a metal weak moments that the real one lacks, so this one's may not be real.", "The lowest antiferromagnetic state lies 0.2 meV per atom above this one, with the full k-points and before either is relaxed."]}, "run_times": {"relaxation_and_ground_state": ["The learned potential PET-MAD, first guess at the structure, which DFT may not use (7 atoms): 14 s on 4 vCPUs (AMD EPYC).", "Our DFT code, r²SCAN single point, 8 runs (7 atoms): from 12 s (120 k-points, light settings) to 64 s (120 k-points, spin-polarised, light settings) on 4 vCPUs (AMD EPYC), summing to 3.6 min.", "Our DFT code, r²SCAN single point, 3 runs (14 atoms, spin-polarised, light settings): from 16 s (60 k-points) to 57 s (72 k-points) on 16 vCPUs (AMD EPYC), summing to 2.1 min.", "Our DFT code, r²SCAN relaxation, 2 runs (7 atoms): 17 s (144 k-points, 7 steps) and 24 s (392 k-points, 5 steps) on 16 vCPUs (AMD EPYC).", "Our DFT code, r²SCAN single point, 25 runs: from 7 s (7 atoms, 72 k-points, light settings) to 9.8 min (14 atoms, 216 k-points, spin-polarised) on 4 vCPUs (Intel Xeon), summing to 46 min.", "Our DFT code, r²SCAN relaxation (7 atoms, 432 k-points, spin-polarised, 5 steps): 97 s on 16 vCPUs (Intel Xeon).", "Our DFT code, r²SCAN single point with band energies (7 atoms, 432 k-points, bands at 270 k-points, spin-polarised): 3.8 min on 4 vCPUs (Intel Xeon).", "Our DFT code, r²SCAN single point with density of states (7 atoms, 80 k-points, 640-point k-mesh for the density of states, spin-polarised): 76 s on 4 vCPUs (Intel Xeon).", "Our DFT code, r²SCAN+SOC single point with density of states (7 atoms, 80 k-points, 640-point k-mesh for the density of states): 12 min on 4 vCPUs (Intel Xeon).", "Together these used 5.7 vCPU-hours."]}}